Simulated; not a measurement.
{"formula": "WMoS4", "space_group": "Amm2", "property": "point defect", "of": {"defect": "Nb on W's site"}, "method": {"name": "DD-RSH-CAM supercell at one k-point, with the atoms held where r²SCAN+rVV10 left them after a search in PBEsol, and corrected for its size", "program": "VASP 6.6.1, with our DFT code for the band gap and the permittivities, and pydefect 0.10.1 for the correction", "known_error": "Four deep acceptors' levels were 0.4 to 1.2 eV deeper than measured."}, "notes": ["Charges from +1 to −1 were calculated, in a supercell of 54 atoms whose images lie 9.5 Å apart. There, at one mean-value k-point, away from Γ, VASP relaxed eight defect structures with PBEsol, and then, with r²SCAN+rVV10, the best at each charge that the defect held. A relaxation stops, often at its first step in the second functional, once it is predicted to gain under 4 meV more in the first or 8 meV in the second, and that gain is counted. One that runs out of steps may have up to 50 meV left. The size correction (after Kumagai and Oba) uses a static permittivity of 5.3 to 14.0 by axis.", "Where Nb has a partly filled d or f shell, its levels are less sure, since its structures and spins are r²SCAN's, and a hybrid too can misplace such a shell.", "Only the nearest neighbours are listed, so longer bonds may be left out.", "A shallow level's depth isn't the hybrid's own, since the model takes its mass and permittivity from the study in r²SCAN.", "The remaining notes are on the crystal's structure and ground state.", "The gap in r²SCAN+rVV10 is typically 20 to 30% too narrow, by our tests."], "caution": "The crystal's structure or ground state is in some doubt; see the notes after the results.", "structure": {"cell": {"a": 3.179, "b": 12.642, "c": 5.488}, "sites": [["W", "2a", 0, 0, 0], ["Mo", "2b", 0.5, 0, 0.4978], ["S", "4d", 0, 0.1233, 0.3319], ["S", "4e", 0.5, 0.1231, 0.8329]], "relaxed_in": "r²SCAN+rVV10", "starting_structure": "a calculated one from the Open Quantum Materials Database"}, "values": {"host_band_gap_eV": 1.58, "stable_charges": [0, -1], "transition_levels": [{"charges": "0/-1", "above_valence_band_eV": 0.1, "below_conduction_band_eV": 1.48, "kind": "shallow acceptor"}]}, "ground_state": {"method": "r²SCAN+rVV10", "program": "our DFT code", "energy_above_hull_meV_per_atom": 3, "magnetic_order": "none"}, "notes_on_the_results": {"notes": ["VASP then ran DD-RSH-CAM on two of the defect's structures and on the perfect cell, with the atoms held. Those are the states that were stable in r²SCAN or might become so, and the hybrid hasn't tested any other charge. The valence-band top is the perfect cell's highest level, moved by r²SCAN's step from its k-point to the true top, and the gap of 1.6 eV is DD-RSH-CAM's by our DFT code. These values leave out spin–orbit coupling, which narrows the ground state's gap by 0.04 eV. DD-RSH-CAM's share of exact exchange falls from 100% at short range to 9% at long range, which is the inverse of the crystal's electronic permittivity, and is half way between at 0.3 Å. Where a band edge is made of d levels whose shell isn't full, DD-RSH-CAM's gap can be far too wide: by 1 to 3 eV in the monoxides from MnO to NiO (Liu et al., 2020, J. Phys.: Condens. Matter 32, 015502). In our tests it is 0.7 eV too wide in TiO₂, whose shell is empty, and in LiCoO₂, whose cobalt has no moment, it is 6.5 eV where HSE06 gives 4.2.", "As the Fermi level rises through the gap, the defect's charge goes from 0 to −1. (0/−1) is shallow: no deeper state of its hole was found, and a hydrogen-like model with a calculated band mass of 0.76 free-electron masses binds it by roughly 0.1 eV. No positive state was found to be stable in the gap.", "Counting from the valence-band top, the study from r²SCAN+rVV10's energies, in HSE06's gap of 1.5 eV, has (0/−1) shallow, about 0.1 eV from the valence-band top by a hydrogen-like model.", "At a charge of −1, it has 6 S at 2.45 Å, where W had 6 S at 2.40 Å.", "The remaining notes are on the crystal's structure and ground state.", "The crystal's relaxation moved far from the starting structure."]}, "run_times": {"this_property": ["Our DFT code, r²SCAN DFPT permittivity and Born charges with their ground state (6 atoms, 168 k-points, further k-points of its own for the field's response): 8 s on 16 vCPUs (AMD EPYC).", "Our DFT code, RPA@r²SCAN dielectric matrix at one q-point with its ground state (6 atoms, 9 k-points, 990 empty bands, 150 eV screening cutoff): 16 s on 16 vCPUs (AMD EPYC).", "Our DFT code, DD-RSH-CAM single point (6 atoms, 150 k-points): 42 s on 16 vCPUs (AMD EPYC).", "Our DFT code, DD-RSH-CAM's screened stand-in single point with band energies (6 atoms, 150 k-points, bands at 4 k-points): 67 s on 16 vCPUs (AMD EPYC).", "Our DFT code, r²SCAN single point, 2 runs (6 atoms): 4 s (105 k-points) and 7 s (324 k-points) on 4 vCPUs (AMD EPYC).", "Our DFT code, r²SCAN single point with band energies, 4 runs (6 atoms): from 5 s (105 k-points, bands at 39 k-points) to 9 s (243 k-points, bands at 4 k-points) on 4 vCPUs (AMD EPYC), summing to 31 s.", "Our DFT code, HSE06 single point with band energies (6 atoms, 150 k-points, bands at 4 k-points): 50 s on 16 vCPUs (AMD EPYC).", "Our DFT code, r²SCAN DFPT Γ-point phonons, permittivity and Born charges with their ground state (6 atoms, 168 k-points, further k-points of its own for the field's response): 18 s on 16 vCPUs (AMD EPYC).", "pydefect, finite-size charge corrections, 9 runs: 2 to 3 s each on 4 vCPUs, summing to 20 s.", "Its runs, timed or not, include those on the perfect crystal, and the semilocal search for the defect's structures."]}}